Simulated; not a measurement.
{"material": "P6₄22 TaSi₂(10-10) on P4₁2₁2 Ti₅Si₄(101)", "family": "joints between two conductors", "design": {"substrate": "Ti5Si4", "film": "TaSi2", "fit": 1}, "method": "One abrupt interface between two stoichiometric slabs in vacuum, at 0 K, with the film strained to the substrate. Indices are on the axes of each space group's standard setting. Each crystal was relaxed beforehand in r²SCAN+rVV10 in VASP. The learned potential PET-MAD ranked its faces and endings, and with D3 chose the arrangement, and but for magnetic metals and some other magnets set the film's thinning and inner displacements and each slab's far face, which DFT holds as they are. r²SCAN+rVV10 in our DFT code (PAW, 480 eV, dipole correction) relaxed up to 6 Å on each side of the interface, and the same atoms of each slab alone, for up to three pairs of endings. The values are those of the pair with the highest work of separation less the cost of its two cuts, which is the potential's less what the bare slabs gain in DFT.", "check_against_measurements": {"summary": "The works were compared with published values for 30 pairs. The 6 pairs of solid elements, whose values rest on estimated surface energies, were 0.27 J/m² off (root mean square), but the 24 of a metal on a carbide, nitride or boride, mostly measured as liquid drops and then raised by 28% (the median by which the solid metals' calculated surface energies exceed their liquids' measured surface tensions), were 1.3 J/m² too high on average, and their differences hardly beat predicting none (1.15 against 1.26 J/m²). The work functions of 41 faces, nearly all of elements, were 0.31 eV off, and 0.11 eV too low on average. Works between other compounds, and the distance, are unchecked. About a fifth of the library was added after this comparison: most of its magnets, ordered alloys and semimetals, every crystal of over 24 atoms, and those with Pr, Nd or a noble gas.", "properties": {"work of separation": {"bar": "missed, with an error in a change of 1.18 J/m², against a bar of 0.45 and 1.44 for predicting no change", "least_change_taken_as_resolved": "1.45 J/m²"}, "contact potential": {"bar": "missed, with an error in a change of 0.41 eV, against a bar of 0.30 and 0.82 for predicting no change", "least_change_taken_as_resolved": "0.45 eV"}}}, "warnings": ["Only those faces of Ti₅Si₄ that have small cells were tried, so it may have one of lower energy.", "Nothing tests how far the two crystals would react in time, or whether this interface could be grown. Other faces, endings or oxygen contents can give very different values."], "substrate": {"formula": "Ti5Si4", "space_group": "P4_12_12", "lattice_lengths_A": [6.679, 6.679, 12.144], "face": "(101)", "cells_in_the_ending": 1, "outer_planes_before_relaxing": "TiSi, Si at 0.4 Å, Ti₂Si at 0.9 Å, Ti₄ at 1.4 Å (the cut goes through a plane of TiSi₄, and leaves it partly filled, with TiSi)", "on_the_relaxed_bare_face": "each element's outermost atom lies at a depth of 0.0 Å for Si and 0.7 Å for Ti", "bare_work_function_eV": 4.47}, "film": {"formula": "TaSi2", "space_group": "P6_422", "lattice_lengths_A": [4.767, 4.767, 6.553], "face": "(10-10)", "cells_in_the_ending": 1, "outer_planes_before_relaxing": "Ta, Si₂ at 0.7 Å, Si at 1.3 Å, Ta₂ at 2.1 Å", "on_the_relaxed_bare_face": "each element's outermost atom lies at a depth of 0.0 Å for Ta and 0.4 Å for Si", "note": "The lattice lengths are the unstrained crystal's, and the bare levels the strained film's.", "bare_work_function_eV": 3.83}, "fit": "3 cells of TaSi₂(10-10) on 1 of Ti₅Si₄(101), with [0001] along [010], in 92.6 Å² and 153 atoms; the film is strained by +1.9% and −3.1% in the plane and +0.2% along its normal", "values": {"work_of_separation_J_per_m2": 3.64, "shortest_distance_across_A": 2.36, "contact_potential_eV": -0.64}, "standard_errors": {}, "definitions": {"work_of_separation_J_per_m2": "The energy to part the interface into two relaxed slabs, with the film still strained.", "shortest_distance_across_A": "The shortest distance between an atom of the substrate and one of the film.", "contact_potential_eV": "The film's work function less the substrate's, on the bare faces that join."}, "search": ["the learned potential PET-MAD, with D3's dispersion, relaxed 96 placings of 6 pairs of endings, and has a work of separation of 3.94 J/m² for this one", "Ti₅Si₄ ends, before relaxing and in one cell of its face, in TiSi, Si at 0.4 Å, Ti₂Si at 0.9 Å, Ti₄ at 1.4 Å (the cut goes through a plane of TiSi₄, and leaves it partly filled, with TiSi)", "TaSi₂ ends, before relaxing and in one cell of its face, in Ta, Si₂ at 0.7 Å, Si at 1.3 Å, Ta₂ at 2.1 Å", "TaSi₂ is chiral, and the search may have laid it in either hand"], "other_endings": ["in the same DFT with Ti₅Si₄ ending in Si₂, TiSi at 0.4 Å, Ti₂Si at 0.9 Å, Ti₄ at 1.5 Å (the cut goes through a plane of Si₄, and leaves it partly filled, with Si₂), which ranks 0.22 J/m² behind: contact potential −0.81 eV and work of separation 3.37 J/m², with a bare work function of 4.64 eV for Ti₅Si₄ and Si–Si nearest across (its joined cell's furthest atom, of Si, moved 1.90 Å; less sure, for a rearranged joined cell)", "in the same DFT with Ti₅Si₄ ending in Si₃, TiSi at 0.5 Å, Ti₂Si at 1.0 Å, Ti₄ at 1.6 Å (the cut goes through a plane of Si₄, and leaves it partly filled, with Si₃), which ranks 0.31 J/m² behind: contact potential −0.94 eV and work of separation 3.33 J/m², with a bare work function of 4.76 eV for Ti₅Si₄ and Si–Si nearest across (its joined cell's furthest atom, of Si, moved 1.25 Å; less sure, for a rearranged joined cell)"], "bonding": "shortest distance across 2.36 Å (Si–Si, the film's atom first); contacts within 1.17 times their covalent radii and 0.7 Å of both atoms' shortest: Si–Si 3.2 per nm² at 2.36–2.49 Å, Si–Ti 15.1 per nm² at 2.40–3.01 Å, Ta–Si 6.5 per nm² at 2.53–2.89 Å, Ta–Ti 7.6 per nm² at 2.69–3.02 Å", "structure": {"cell_A": [[6.679, 0.0, 0.0], [0.0, 13.859, 0.0], [0.0, 0.0, 38.4]], "symbols": "Si Si Si Ti Si Ti Ti Si Ti Ti Ti Ti Ti Ti Si Si Si Ti Si Si Ti Si Si Si Ti Ti Ti Ti Ti Ti Si Ti Ti Si Ti Si Si Si Si Ti Si Ti Ti Si Ti Ti Ti Ti Ti Ti Si Si Si Ti Si Si Ti Si Si Si Ti Ti Ti Ti Ti Ti Si Ti Ti Si Ti Si Si Si Si Ta Ta Si Si Si Ta Si Si Si Ta Ta Si Si Si Ta Si Si Si Ta Ta Si Si Si Ta Si Si Si Ta Ta Si Si Si Ta Si Si Si Ta Ta Si Si Si Ta Si Si Si Ta Ta Si Si Si Ta Si Si Si Ta Ta Si Si Si Ta Si Si Si Ta Ta Si Si Si Ta Si Si Si Ta Ta Si Si Si Ta", "substrate_atoms": 72, "positions_from_the_learned_potential_A": [[5.6, 8.91, 7.55], [2.62, 7.83, 7.6], [1.11, 4.26, 7.55], [0.23, 6.63, 8.01], [4.55, 1.14, 8.1], [3.2, 5.47, 8.23], [5.66, 3.37, 8.63], [1.22, 11.91, 8.58], [0.99, 9.32, 8.84], [0.01, 0.19, 9.2], [2.39, 2.41, 8.81], [5.5, 11.18, 9.03], [4.35, 8.36, 9.6], [3.32, 13.19, 9.34], [2.99, 10.68, 9.67], [2.04, 7.15, 9.79], [5.26, 5.72, 9.78], [1.14, 4.79, 10.14], [3.62, 4.0, 10.29], [0.36, 2.38, 10.49], [4.5, 1.62, 10.69], [2.01, 0.7, 10.89], [5.27, 13.02, 10.98], [6.37, 9.64, 10.99], [0.01, 7.09, 11.27], [1.01, 11.9, 11.31], [2.19, 9.06, 11.56], [5.67, 4.03, 11.78], [3.32, 6.16, 11.85], [4.31, 10.86, 11.81], [4.73, 8.32, 12.21], [2.3, 3.0, 12.36], [6.65, 0.79, 12.44], [0.94, 5.16, 12.76], [3.36, 13.7, 12.92], [4.67, 2.13, 13.19], [5.73, 12.37, 13.27], [2.39, 11.14, 13.33], [1.32, 7.48, 13.37], [0.04, 9.79, 13.65], [4.27, 4.4, 13.81], [3.28, 8.83, 14.11], [5.62, 6.59, 14.16], [1.41, 1.25, 14.4], [0.94, 12.6, 14.88], [6.62, 3.39, 14.74], [2.33, 5.59, 14.72], [5.54, 0.53, 15.06], [4.38, 11.54, 15.26], [3.43, 2.44, 15.36], [3.06, 13.77, 15.69], [2.03, 10.43, 15.61], [5.31, 8.88, 15.58], [1.15, 8.01, 15.88], [3.65, 7.2, 15.99], [0.24, 5.62, 16.17], [4.45, 4.78, 16.42], [1.88, 3.93, 16.55], [5.44, 2.38, 16.95], [6.4, 12.93, 17.13], [6.67, 10.35, 16.96], [1.2, 1.27, 17.03], [2.15, 12.19, 17.74], [5.59, 7.25, 17.56], [3.41, 9.29, 17.45], [4.25, 0.33, 17.93], [4.61, 11.55, 17.88], [2.21, 6.27, 17.91], [0.05, 4.11, 18.24], [0.97, 8.48, 18.57], [3.17, 3.12, 18.46], [4.43, 5.29, 18.9], [1.78, 4.81, 30.85], [4.42, 2.81, 30.85], [6.44, 6.12, 30.36], [2.0, 2.6, 29.68], [4.2, 5.02, 29.67], [6.44, 3.8, 29.03], [4.19, 2.73, 28.25], [2.0, 4.89, 28.25], [6.43, 1.5, 27.61], [1.97, 2.69, 26.97], [4.23, 4.92, 26.97], [6.44, 3.81, 26.34], [2.0, 4.96, 25.59], [4.2, 2.65, 25.59], [6.44, 1.5, 24.84], [4.23, 5.02, 24.19], [1.99, 2.59, 24.17], [6.46, 3.8, 23.56], [2.02, 5.0, 22.91], [4.21, 2.59, 22.96], [6.46, 6.13, 22.37], [2.04, 2.61, 21.47], [4.24, 4.97, 21.52], [6.52, 3.83, 20.83], [4.46, 2.59, 20.44], [1.99, 4.88, 20.11], [6.47, 1.53, 19.43], [1.78, 9.43, 30.85], [4.42, 7.43, 30.85], [6.44, 10.74, 30.36], [2.0, 7.22, 29.68], [4.2, 9.64, 29.67], [6.44, 8.42, 29.03], [4.19, 7.35, 28.25], [2.0, 9.51, 28.25], [6.43, 6.12, 27.61], [1.97, 7.31, 26.97], [4.23, 9.54, 26.97], [6.44, 8.43, 26.34], [2.0, 9.58, 25.59], [4.2, 7.27, 25.59], [6.45, 6.12, 24.88], [4.19, 9.64, 24.17], [2.0, 7.23, 24.16], [6.44, 8.44, 23.58], [1.94, 9.63, 22.84], [4.22, 7.24, 22.88], [6.42, 10.76, 22.26], [2.07, 7.24, 21.43], [4.13, 9.63, 21.51], [6.37, 8.49, 20.94], [4.18, 7.68, 19.74], [2.37, 10.25, 19.57], [6.56, 6.27, 19.81], [1.78, 0.19, 30.85], [4.42, 12.05, 30.85], [6.44, 1.5, 30.36], [2.0, 11.83, 29.68], [4.2, 0.4, 29.67], [6.44, 13.04, 29.03], [4.19, 11.97, 28.25], [2.0, 0.27, 28.25], [6.43, 10.74, 27.61], [1.97, 11.93, 26.97], [4.23, 0.31, 26.97], [6.44, 13.05, 26.34], [2.0, 0.34, 25.59], [4.2, 11.89, 25.59], [6.43, 10.75, 24.85], [4.21, 0.38, 24.19], [1.97, 11.84, 24.17], [6.43, 13.05, 23.53], [1.98, 0.37, 22.87], [4.18, 11.86, 22.91], [6.47, 1.48, 22.23], [1.98, 11.93, 21.44], [4.18, 0.32, 21.52], [6.44, 13.12, 20.67], [4.26, 11.98, 20.17], [2.21, 0.64, 19.56], [6.43, 10.71, 19.62]], "relaxed_positions_A": [[5.6, 8.91, 7.55], [2.62, 7.83, 7.6], [1.11, 4.26, 7.55], [0.23, 6.63, 8.01], [4.55, 1.14, 8.1], [3.2, 5.47, 8.23], [5.66, 3.37, 8.63], [1.22, 11.91, 8.58], [0.99, 9.32, 8.84], [0.01, 0.19, 9.2], [2.39, 2.41, 8.81], [5.5, 11.18, 9.03], [4.35, 8.36, 9.6], [3.32, 13.19, 9.34], [2.99, 10.68, 9.67], [2.04, 7.15, 9.79], [5.26, 5.72, 9.78], [1.14, 4.79, 10.14], [3.62, 4.0, 10.29], [0.36, 2.38, 10.49], [4.5, 1.62, 10.69], [2.01, 0.7, 10.89], [5.27, 13.02, 10.98], [6.37, 9.64, 10.99], [0.01, 7.09, 11.27], [1.01, 11.9, 11.31], [2.19, 9.06, 11.56], [5.67, 4.03, 11.78], [3.32, 6.16, 11.85], [4.31, 10.86, 11.81], [4.73, 8.32, 12.21], [2.3, 3.0, 12.36], [6.65, 0.79, 12.44], [0.94, 5.16, 12.76], [3.36, 13.7, 12.92], [4.67, 2.13, 13.19], [5.73, 12.37, 13.27], [2.38, 11.15, 13.34], [1.32, 7.49, 13.37], [0.03, 9.79, 13.65], [4.27, 4.41, 13.81], [3.3, 8.83, 14.12], [5.62, 6.62, 14.16], [1.42, 1.26, 14.39], [0.95, 12.61, 14.87], [6.62, 3.4, 14.75], [2.33, 5.61, 14.72], [5.55, 0.54, 15.05], [4.39, 11.56, 15.3], [3.44, 2.45, 15.36], [3.07, 13.78, 15.67], [2.04, 10.44, 15.62], [5.32, 8.91, 15.62], [1.15, 8.02, 15.9], [3.65, 7.21, 16.01], [0.23, 5.62, 16.19], [4.46, 4.8, 16.42], [1.87, 3.94, 16.54], [5.45, 2.38, 16.95], [6.4, 12.95, 17.15], [6.71, 10.34, 17.04], [1.22, 1.3, 17.02], [2.18, 12.24, 17.72], [5.6, 7.24, 17.6], [3.4, 9.3, 17.52], [4.25, 0.34, 17.91], [4.63, 11.54, 17.9], [2.19, 6.28, 17.94], [0.05, 4.1, 18.27], [0.95, 8.46, 18.64], [3.15, 3.18, 18.47], [4.44, 5.29, 18.92], [1.75, 4.8, 30.98], [4.39, 2.79, 30.98], [6.4, 6.1, 30.49], [1.96, 2.58, 29.8], [4.17, 5.01, 29.8], [6.4, 3.79, 29.16], [4.16, 2.72, 28.38], [1.97, 4.87, 28.38], [6.4, 1.48, 27.74], [1.94, 2.67, 27.1], [4.2, 4.91, 27.1], [6.41, 3.79, 26.47], [1.97, 4.95, 25.72], [4.16, 2.64, 25.72], [6.41, 1.48, 24.97], [4.18, 4.99, 24.29], [1.97, 2.58, 24.26], [6.42, 3.79, 23.66], [1.99, 5.0, 22.97], [4.19, 2.58, 23.0], [6.42, 6.12, 22.45], [2.0, 2.59, 21.5], [4.21, 4.94, 21.58], [6.46, 3.79, 20.87], [4.4, 2.51, 20.4], [2.02, 4.89, 20.13], [6.52, 1.49, 19.49], [1.75, 9.42, 30.98], [4.39, 7.41, 30.98], [6.4, 10.72, 30.49], [1.96, 7.2, 29.8], [4.17, 9.63, 29.8], [6.4, 8.41, 29.16], [4.16, 7.33, 28.38], [1.97, 9.49, 28.38], [6.4, 6.1, 27.74], [1.94, 7.29, 27.1], [4.2, 9.53, 27.1], [6.41, 8.41, 26.47], [1.97, 9.57, 25.72], [4.16, 7.26, 25.72], [6.41, 6.1, 24.99], [4.14, 9.61, 24.26], [1.97, 7.22, 24.26], [6.4, 8.43, 23.7], [1.92, 9.61, 22.91], [4.19, 7.22, 22.96], [6.39, 10.73, 22.35], [2.04, 7.23, 21.5], [4.1, 9.63, 21.55], [6.34, 8.48, 21.0], [4.15, 7.6, 19.79], [2.3, 10.3, 19.57], [6.56, 6.25, 19.9], [1.75, 0.18, 30.98], [4.39, 12.03, 30.98], [6.4, 1.48, 30.49], [1.96, 11.82, 29.8], [4.17, 0.39, 29.8], [6.4, 13.03, 29.16], [4.16, 11.95, 28.38], [1.97, 0.25, 28.38], [6.4, 10.72, 27.74], [1.94, 11.91, 27.1], [4.2, 0.29, 27.1], [6.41, 13.03, 26.47], [1.97, 0.33, 25.72], [4.16, 11.88, 25.72], [6.4, 10.73, 24.98], [4.17, 0.37, 24.28], [1.95, 11.83, 24.27], [6.4, 13.03, 23.66], [1.95, 0.36, 22.94], [4.16, 11.84, 23.01], [6.44, 1.46, 22.31], [1.95, 11.89, 21.56], [4.16, 0.3, 21.6], [6.36, 13.08, 20.8], [4.19, 11.99, 20.18], [2.31, 0.77, 19.51], [6.39, 10.69, 19.69]], "largest_force_eV_per_A": 0.051}, "run_times": ["structure search with the learned potential PET-MAD and D3 (153 atoms): 666 s on 16 vCPUs (AMD EPYC).", "r²SCAN+rVV10 relaxation of a slab in our DFT code, 7 runs (72 to 153 atoms): 121 to 882 s each on 16 vCPUs (AMD EPYC, Intel Xeon).", "r²SCAN+rVV10 single point of a slab in our DFT code, 7 runs (72 to 153 atoms): 67 to 431 s each on 16 vCPUs (Intel Xeon)."]}